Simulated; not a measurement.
{"formula": "Ge2ON2", "space_group": "Cmc2_1", "property": "Bader charges", "method": {"name": "r²SCAN, with Bader's analysis of the density", "program": "our DFT code", "known_error": "In our tests on over 100 crystals, our DFT code's and VASP's mean charges of an element differed by 0.01 e in the median, and by about 0.3 e at most, in perchlorates, where our DFT code's match a calculation with all the electrons."}, "notes": ["Sites are numbered by element in the order of the structure's list, and are given only where an element's atoms differ by 0.05 e or more.", "A Bader charge is not an oxidation state: in a salt it's usually smaller, and in an alloy it also counts how the atoms share the space.", "Our own script averages the atoms' charges, and gives any maximum of the density on a bond between two like atoms of a non-metal or metalloid to those atoms.", "The remaining notes are on the crystal's structure and ground state.", "A crystal with this formula and space group has been made, but this one began from another, predicted structure, and needn't have the same arrangement of atoms.", "The gap in r²SCAN is typically 20 to 30% too narrow, by our tests."], "caution": "The crystal's structure or ground state is in some doubt; see the notes after the results.", "structure": {"cell": {"a": 3.063, "b": 17.638, "c": 4.841}, "sites": [["Ge", "4a", 0, 0.0574, 0], ["Ge", "4a", 0, 0.2912, 0.3074], ["O", "4a", 0, 0.0337, 0.3534], ["N", "4a", 0, 0.2271, 0.6136], ["N", "4a", 0, 0.3901, 0.4239]], "relaxed_in": "r²SCAN", "starting_structure": "a calculated one from the Materials Project"}, "values": {"mean_charges_e": {"Ge": 2.28, "O": -1.29, "N": -1.63}, "charges_of_unlike_sites_e": {"Ge1": 2.36, "Ge2": 2.2}, "mean_basin_volumes_Å3": {"Ge": 8.5, "O": 15.7, "N": 16.4}}, "ground_state": {"method": "r²SCAN", "program": "our DFT code", "energy_above_hull_meV_per_atom": 34, "magnetic_order": "none"}, "notes_on_the_results": {"notes": ["The remaining notes are on the crystal's structure and ground state.", "The crystal's relaxation moved far from the starting structure.", "Another structure of this formula, a measured one (COD 1001224) in space group Cmc2_1 too but with its atoms arranged differently, lies 30 meV per atom below the crystal."]}, "run_times": {"this_property": ["Our DFT code, r²SCAN single point with Bader charges (10 atoms, 336 k-points): 26 s on 4 vCPUs (Intel Xeon)."]}}